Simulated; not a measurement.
{"formula": "YHSe", "space_group": "P-6m2", "property": "Seebeck coefficient against doping and temperature", "of": {"carriers": "electrons"}, "method": {"name": "Boltzmann equation at a constant relaxation time, on HSE06's bands with spin–orbit coupling, as our own script fitted them to its levels and r²SCAN's", "program": "The DFT code and BoltzTraP2 26.3.1", "known_error": "In our only tests with gaps over 1 eV in r²SCAN, on three oxides and TiCoSb, whose gaps reach 2.2 eV, it fell short of all 14 measured coefficients, typically by a third."}, "notes": ["BoltzTraP2 interpolated the bands from 114 k-points that symmetry leaves distinct, and misses further points near the edges by about 1 meV.", "Each mass is that of one parabolic band with as many electrons and the same conductivity or Seebeck coefficient.", "The values without an axis are for grains of all orientations side by side.", "While one sign of carrier conducts, the coefficient depends on how the relaxation time changes with energy, and not on its length. The second set of values has scattering in proportion to the density of states, which in doped crystals missed measurements by more, nearly always falling short, and sometimes had the wrong sign.", "Doping only moves the Fermi level in the static crystal's bands, which is crude at 10²¹ per cm³. Phonon drag and polarons are left out, and whether the crystal can be so doped or so heated isn't calculated.", "The remaining notes are on the crystal's structure and ground state.", "The gap in r²SCAN is typically 20 to 30% too narrow, by our tests."], "caution": "Some of these results are doubtful; see the notes after them.", "structure": {"cell": {"a": 3.839, "c": 3.919}, "sites": [["Y", "1a", 0, 0, 0], ["H", "1c", "1/3", "2/3", 0], ["Se", "1f", "2/3", "1/3", 0.5]], "relaxed_in": "r²SCAN", "starting_structure": "a calculated one from the Materials Project"}, "values": {"net_doping_per_cm3": [1e+18, 1e+19, 1e+20, 1e+21], "seebeck_coefficient_microvolt_per_K": {"300 K": [-332, -150, -39, null], "600 K": [-422, -230, -84, null], "900 K": [-486, -292, -141, null]}, "seebeck_coefficient_with_scattering_by_density_of_states_microvolt_per_K": {"300 K": [-283, -114, -21, null], "600 K": [-373, -185, -36, null], "900 K": [-423, -229, -57, null]}, "seebeck_coefficient_by_axis_microvolt_per_K": {"a": {"300 K": [-331, -150, -39, null], "600 K": [-421, -230, -83, null], "900 K": [-484, -290, -137, null]}, "c": {"300 K": [-333, -152, -40, null], "600 K": [-424, -232, -89, null], "900 K": [-495, -302, -161, null]}}, "conductivity_over_relaxation_time_1e18_per_ohm_m_s": {"300 K": [0.11, 1.1, 10, null], "600 K": [0.11, 1.0, 9.8, null], "900 K": [0.1, 0.99, 8.9, null]}, "conductivity_over_relaxation_time_by_axis_1e18_per_ohm_m_s": {"a": {"300 K": [0.14, 1.3, 13, null], "600 K": [0.13, 1.3, 12, null], "900 K": [0.13, 1.2, 11, null]}, "c": {"300 K": [0.051, 0.51, 4.9, null], "600 K": [0.051, 0.5, 4.8, null], "900 K": [0.049, 0.49, 4.6, null]}}, "fermi_level_above_the_conduction_band_bottom_eV": {"300 K": [-0.03, 0.05, 0.27, null], "600 K": [-0.12, 0.01, 0.25, null], "900 K": [-0.23, -0.05, 0.21, null]}, "conductivity_mass_in_electron_masses": {"300 K": [0.26, 0.26, 0.28, null], "600 K": [0.27, 0.27, 0.29, null], "900 K": [0.28, 0.28, 0.32, null]}, "seebeck_mass_in_electron_masses": {"300 K": [0.28, 0.28, 0.28, null], "600 K": [0.29, 0.29, 0.32, null], "900 K": [0.31, 0.32, 0.4, null]}, "highest_power_factor_over_relaxation_time_1e10_W_per_m_K2_s": {"300 K": 4.3, "600 K": 24, "900 K": 65}, "doping_at_that_power_factor_per_cm3": {"300 K": 4e+20, "600 K": 5e+20, "900 K": 7e+20}, "seebeck_coefficient_at_that_power_factor_microvolt_per_K": {"300 K": -38, "600 K": -85, "900 K": -126}, "with_a_coefficient_of_at_least_100_microvolt_per_K": {"highest_power_factor_over_relaxation_time_1e10_W_per_m_K2_s": {"300 K": 2.4, "600 K": 6.9}, "doping_at_that_power_factor_per_cm3": {"300 K": 1e+19, "600 K": 4e+19}, "seebeck_coefficient_at_that_power_factor_microvolt_per_K": {"300 K": -132, "600 K": -125}}, "gap_of_these_bands_eV": 2.3}, "ground_state": {"method": "r²SCAN", "program": "dft", "energy_above_hull_meV_per_atom": 0, "magnetic_order": "none"}, "notes_on_the_results": {"notes": ["The bands are r²SCAN's, corrected by a fit to HSE06's own levels at 63 k-points. Near the edges the fit misses a point that is left out of it by about 1 meV, on average.", "The bands have a gap of 2.30 eV, against a gap of 2.06 eV in r²SCAN with spin–orbit coupling.", "Within 0.3 eV of their bottom, the conduction bands have minima at Γ (one valley).", "A null Seebeck coefficient at one doping is where the Fermi level would lie over 0.5 eV beyond the gap, which wasn't calculated.", "The highest power factor is sought among the dopings of 10¹⁷ to 10²¹ per cm³ that give the coefficient the carriers' own sign, and leave the Fermi level within 0.5 eV of the gap. At 300, 600 and 900 K it is still rising at one of those limits. At 300 and 600 K its coefficient is under 100 μV/K in size, so the carriers' own conduction of heat would leave a poor thermoelectric.", "The remaining notes are on the crystal's structure and ground state.", "An estimate puts this formula's other structure higher. It rests on a stored DFT result in the DFT code's r²SCAN+rVV10, shifted by a fit to the scale of the DFT code's r²SCAN. Only the shift depends on a structure that a learned potential relaxed."]}, "run_times": {"this_property": ["r²SCAN+SOC single point with band energies, 5 runs (3 atoms, 6×6×6 k-mesh): from 6 s (bands at 15 k-points) to 9 s (bands at 84 k-points) on 4 vCPUs, summing to 36 s.", "Gaussian-process model of a hybrid's correction to the bands, 3 runs: 1 to 2 s each on 4 vCPUs (AMD EPYC), summing to 4 s.", "HSE06+SOC single point with band energies, 2 runs (3 atoms, 5×5×5 k-mesh, light settings): 27 s (bands at 20 k-points) and 34 s (bands at 28 k-points) on 16 vCPUs (AMD EPYC).", "BoltzTraP2, band interpolation and Boltzmann transport (3 atoms, 10 bands, 114 irreducible k-points): 9 s on 4 vCPUs (AMD EPYC).", "BoltzTraP2, band interpolation and search for valleys (3 atoms, 10 bands, 114 irreducible k-points): 5 s on 4 vCPUs (AMD EPYC).", "Together these used 20 vCPU-minutes."]}}